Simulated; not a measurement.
{"series": "On amorphous Al₂O₃ with 7.2 F per nm², MCl₄ hands one Cl to one Al atom, and leaves with one of the surface's halogen atoms", "what_changes": "the central atom M", "about": "These values are gathered from the members' own records, and the series may have further members that aren't given here. A pair of members is compared in the methods that have both. The methods disagree on it if two put it in opposite orders, each by more than any stated margin, and it's otherwise too close to tell if one is within that margin. Signs are counted likewise. A percentage is null where the mean size is within the margin. Agreement between methods doesn't show that they're right.", "quantities": [{"quantity": "the barrier from the lowest earlier minimum on the surface to the saddle, in eV", "methods_and_checks": ["A model of a step in thermal atomic layer etching. Materials and reagents are varied systematically, so this pair needn't be a known or workable etch. A star marks what is bound to the surface. Each gas is the one written molecule, though some would condense or form dimers, as those of Al and Ga do strongly. Plane-wave PAW DFT on slabs in the DFT code, with no zero-point terms. A learned potential proposed the structures, r²SCAN+rVV10 converged them, and any other method is a single point on those. This sort missed our check against the temperatures at which chlorosilanes begin to exchange Cl for F on fluoride powders, which tests only an order. Over 14 cases, the path's highest point over the free reagent in r²SCAN+rVV10 put 16 of 22 like pairs (73%) in the measured order, where the mark was 75% and chance gives 50%. No other reagent or sort of surface was tested. Si(CH₃)₄, which doesn't react, lay above SiCl₄ on 5 of the 5 fluorides that have both values, where the mark was 5 of 6. No single step's measured barrier was found. RPBE has no dispersion term, so can put a state that dispersion binds, as it does a large adsorbed molecule, far too high. The methods' agreement is therefore also counted without it. A search with twice the effort and another seed led DFT to a highest saddle or a product over 0.1 eV lower in 8 of 28 repeated cases (by up to 1.19 eV), and to another sort of outcome in 3. On bare oxides alone, it found a lower one in 4 of 7. "], "members": [{"member": "C", "note": "F* + CCl₄ → Cl* + CFCl₃. C goes to a terminal F of the same Al atom. On its way CCl₃ is held as a cation, with a Bader charge of +0.9. No path was converged up to one of its minima, so a higher saddle may lie there. It's on the prepared surface, which can rebuild to a lower form. Its path's highest saddle is another motion's."}, {"member": "Ge", "note": "F* + GeCl₄ → Cl* + GeFCl₃. Ge goes to a terminal F of the same Al atom. In r²SCAN+rVV10 this path's own products lie 0.4 eV above the saddle. It's on the prepared surface, which can rebuild to a lower form. Its own record lists a doubt.", "r²SCAN+rVV10": 0.55, "HSE06-D3(BJ)": 0.68, "rev-vdW-DF2": 0.59, "RPBE": 0.7, "ωB97M-V": 0.67}, {"member": "Si", "note": "F* + SiCl₄ → Cl* + SiFCl₃. Si goes to a terminal F of the same Al atom. It's on the prepared surface, which can rebuild to a lower form. Its own record lists a doubt.", "r²SCAN+rVV10": 0.65, "HSE06-D3(BJ)": 0.73, "rev-vdW-DF2": 0.65, "RPBE": 0.67, "ωB97M-V": 0.69}, {"member": "Sn", "note": "F* + SnCl₄ → Cl* + SnFCl₃. Sn goes to a terminal F that isn't bonded to that Al atom. The Sn–F bond is already made at the path's start, and its forming may have a barrier. In r²SCAN+rVV10 this path's own products lie 0.6 eV above the saddle. No path was converged up to one of its minima, so a higher saddle may lie there. In r²SCAN+rVV10 another proposed path, which wasn't followed, has a saddle 0.4 eV lower. It's on the prepared surface, which can rebuild to a lower form. Its own record lists a doubt.", "r²SCAN+rVV10": 0.66, "HSE06-D3(BJ)": 0.81, "rev-vdW-DF2": 0.67, "RPBE": 0.25, "ωB97M-V": 0.81}, {"member": "Ti", "note": "No reliable value was found."}], "agreement": {"margin": 0.03, "all methods but RPBE": {"on_each_member's_sign": {"agree": 3, "disagree": 0}, "on_each_pair's_order": {"agree": 1, "disagree": 0, "too_close_to_tell": 2}}, "all methods": {"on_each_member's_sign": {"agree": 3, "disagree": 0}, "on_each_pair's_order": {"agree": 0, "disagree": 2, "too_close_to_tell": 1}}, "HSE06-D3(BJ) against r²SCAN+rVV10": {"on_each_member's_sign": {"agree": 3, "disagree": 0}, "on_each_pair's_order": {"agree": 2, "disagree": 0, "too_close_to_tell": 1}, "mean_difference": 0.12, "mean_absolute_difference_as_percent_of_the_mean_size": 19.4, "mean_absolute_difference_in_changes_between_members_as_percent_of_their_mean_size": 63.6}, "rev-vdW-DF2 against r²SCAN+rVV10": {"on_each_member's_sign": {"agree": 3, "disagree": 0}, "on_each_pair's_order": {"agree": 2, "disagree": 0, "too_close_to_tell": 1}, "mean_difference": 0.0167, "mean_absolute_difference_as_percent_of_the_mean_size": 2.7, "mean_absolute_difference_in_changes_between_members_as_percent_of_their_mean_size": 36.4}, "ωB97M-V against r²SCAN+rVV10": {"on_each_member's_sign": {"agree": 3, "disagree": 0}, "on_each_pair's_order": {"agree": 1, "disagree": 0, "too_close_to_tell": 2}, "mean_difference": 0.103, "mean_absolute_difference_as_percent_of_the_mean_size": 16.7, "mean_absolute_difference_in_changes_between_members_as_percent_of_their_mean_size": 100.0}, "RPBE against r²SCAN+rVV10": {"on_each_member's_sign": {"agree": 3, "disagree": 0}, "on_each_pair's_order": {"agree": 0, "disagree": 1, "too_close_to_tell": 2}, "mean_difference": -0.08, "mean_absolute_difference_as_percent_of_the_mean_size": 31.2, "mean_absolute_difference_in_changes_between_members_as_percent_of_their_mean_size": 509.1}}}, {"quantity": "the largest rise on the whole way from the reactants to the products, any desorption included, in eV", "methods_and_checks": ["A model of a step in thermal atomic layer etching. Materials and reagents are varied systematically, so this pair needn't be a known or workable etch. A star marks what is bound to the surface. Each gas is the one written molecule, though some would condense or form dimers, as those of Al and Ga do strongly. Plane-wave PAW DFT on slabs in the DFT code, with no zero-point terms. A learned potential proposed the structures, r²SCAN+rVV10 converged them, and any other method is a single point on those. This sort missed our check against the temperatures at which chlorosilanes begin to exchange Cl for F on fluoride powders, which tests only an order. Over 14 cases, the path's highest point over the free reagent in r²SCAN+rVV10 put 16 of 22 like pairs (73%) in the measured order, where the mark was 75% and chance gives 50%. No other reagent or sort of surface was tested. Si(CH₃)₄, which doesn't react, lay above SiCl₄ on 5 of the 5 fluorides that have both values, where the mark was 5 of 6. No single step's measured barrier was found. RPBE has no dispersion term, so can put a state that dispersion binds, as it does a large adsorbed molecule, far too high. The methods' agreement is therefore also counted without it. A search with twice the effort and another seed led DFT to a highest saddle or a product over 0.1 eV lower in 8 of 28 repeated cases (by up to 1.19 eV), and to another sort of outcome in 3. On bare oxides alone, it found a lower one in 4 of 7. "]}, {"quantity": "the saddle's energy from the gas, in eV", "methods_and_checks": ["A model of a step in thermal atomic layer etching. Materials and reagents are varied systematically, so this pair needn't be a known or workable etch. A star marks what is bound to the surface. Each gas is the one written molecule, though some would condense or form dimers, as those of Al and Ga do strongly. Plane-wave PAW DFT on slabs in the DFT code, with no zero-point terms. A learned potential proposed the structures, r²SCAN+rVV10 converged them, and any other method is a single point on those. This sort missed our check against the temperatures at which chlorosilanes begin to exchange Cl for F on fluoride powders, which tests only an order. Over 14 cases, the path's highest point over the free reagent in r²SCAN+rVV10 put 16 of 22 like pairs (73%) in the measured order, where the mark was 75% and chance gives 50%. No other reagent or sort of surface was tested. Si(CH₃)₄, which doesn't react, lay above SiCl₄ on 5 of the 5 fluorides that have both values, where the mark was 5 of 6. No single step's measured barrier was found. RPBE has no dispersion term, so can put a state that dispersion binds, as it does a large adsorbed molecule, far too high. The methods' agreement is therefore also counted without it. A search with twice the effort and another seed led DFT to a highest saddle or a product over 0.1 eV lower in 8 of 28 repeated cases (by up to 1.19 eV), and to another sort of outcome in 3. On bare oxides alone, it found a lower one in 4 of 7. "]}, {"quantity": "the adsorption energy, in eV", "methods_and_checks": ["A model of a step in thermal atomic layer etching. Materials and reagents are varied systematically, so this pair needn't be a known or workable etch. A star marks what is bound to the surface. Each gas is the one written molecule, though some would condense or form dimers, as those of Al and Ga do strongly. Plane-wave PAW DFT on slabs in the DFT code, with no zero-point terms. A learned potential proposed the structures, r²SCAN+rVV10 converged them, and any other method is a single point on those. This sort missed our check against the temperatures at which chlorosilanes begin to exchange Cl for F on fluoride powders, which tests only an order. Over 14 cases, the path's highest point over the free reagent in r²SCAN+rVV10 put 16 of 22 like pairs (73%) in the measured order, where the mark was 75% and chance gives 50%. No other reagent or sort of surface was tested. Si(CH₃)₄, which doesn't react, lay above SiCl₄ on 5 of the 5 fluorides that have both values, where the mark was 5 of 6. No single step's measured barrier was found. RPBE has no dispersion term, so can put a state that dispersion binds, as it does a large adsorbed molecule, far too high. The methods' agreement is therefore also counted without it. A search with twice the effort and another seed led DFT to a highest saddle or a product over 0.1 eV lower in 8 of 28 repeated cases (by up to 1.19 eV), and to another sort of outcome in 3. On bare oxides alone, it found a lower one in 4 of 7. "], "members": [{"member": "C", "note": "F* + CCl₄ → Cl* + CFCl₃. It's on the prepared surface, which can rebuild to a lower form. Its own record lists a doubt.", "r²SCAN+rVV10": -0.6, "HSE06-D3(BJ)": -0.66, "rev-vdW-DF2": -0.5, "RPBE": 0.18}, {"member": "Ge", "note": "F* + GeCl₄ → Cl* + GeFCl₃. It's on the prepared surface, which can rebuild to a lower form. Its own record lists a doubt.", "r²SCAN+rVV10": -0.6, "HSE06-D3(BJ)": -0.72, "rev-vdW-DF2": -0.5, "RPBE": 0.21, "ωB97M-V": -0.63}, {"member": "Si", "note": "F* + SiCl₄ → Cl* + SiFCl₃. It's on the prepared surface, which can rebuild to a lower form. Its own record lists a doubt.", "r²SCAN+rVV10": -0.53, "HSE06-D3(BJ)": -0.66, "rev-vdW-DF2": -0.45, "RPBE": 0.21, "ωB97M-V": -0.57}, {"member": "Sn", "note": "F* + SnCl₄ → Cl* + SnFCl₃. The gas is bound as an adduct, by its Sn to the surface's F. It's on the prepared surface, which can rebuild to a lower form. Its own record lists a doubt.", "r²SCAN+rVV10": -0.74, "HSE06-D3(BJ)": -0.78, "rev-vdW-DF2": -0.49, "RPBE": 0.72, "ωB97M-V": -0.78}, {"member": "Ti", "note": "F* + TiCl₄ → Cl* + TiFCl₃. The gas is bound as an adduct, by its Ti to the surface's F. It's on the prepared surface, which can rebuild to a lower form. Its own record lists a doubt.", "r²SCAN+rVV10": -1.02, "HSE06-D3(BJ)": -0.9, "rev-vdW-DF2": -0.7, "RPBE": 0.48, "ωB97M-V": -1.02}], "agreement": {"margin": 0.03, "all methods but RPBE": {"on_each_member's_sign": {"agree": 5, "disagree": 0}, "on_each_pair's_order": {"agree": 6, "disagree": 0, "too_close_to_tell": 4}}, "all methods": {"on_each_member's_sign": {"agree": 0, "disagree": 5}, "on_each_pair's_order": {"agree": 1, "disagree": 6, "too_close_to_tell": 3}}, "HSE06-D3(BJ) against r²SCAN+rVV10": {"on_each_member's_sign": {"agree": 5, "disagree": 0}, "on_each_pair's_order": {"agree": 8, "disagree": 0, "too_close_to_tell": 2}, "mean_difference": -0.046, "mean_absolute_difference_as_percent_of_the_mean_size": 13.5, "mean_absolute_difference_in_changes_between_members_as_percent_of_their_mean_size": 51.8}, "rev-vdW-DF2 against r²SCAN+rVV10": {"on_each_member's_sign": {"agree": 5, "disagree": 0}, "on_each_pair's_order": {"agree": 7, "disagree": 0, "too_close_to_tell": 3}, "mean_difference": 0.17, "mean_absolute_difference_as_percent_of_the_mean_size": 24.4, "mean_absolute_difference_in_changes_between_members_as_percent_of_their_mean_size": 56.3}, "ωB97M-V against r²SCAN+rVV10": {"on_each_member's_sign": {"agree": 4, "disagree": 0}, "on_each_pair's_order": {"agree": 6, "disagree": 0}, "mean_difference": -0.0275, "mean_absolute_difference_as_percent_of_the_mean_size": 3.8, "mean_absolute_difference_in_changes_between_members_as_percent_of_their_mean_size": 8.1}, "RPBE against r²SCAN+rVV10": {"on_each_member's_sign": {"agree": 0, "disagree": 5}, "on_each_pair's_order": {"agree": 1, "disagree": 6, "too_close_to_tell": 3}, "mean_difference": 1.06, "mean_absolute_difference_as_percent_of_the_mean_size": 151.6, "mean_absolute_difference_in_changes_between_members_as_percent_of_their_mean_size": 196.4}}}, {"quantity": "the reaction energy, in eV", "methods_and_checks": ["A model of a step in thermal atomic layer etching. Materials and reagents are varied systematically, so this pair needn't be a known or workable etch. A star marks what is bound to the surface. Each gas is the one written molecule, though some would condense or form dimers, as those of Al and Ga do strongly. Plane-wave PAW DFT on slabs in the DFT code, with no zero-point terms. A learned potential proposed the structures, r²SCAN+rVV10 converged them, and any other method is a single point on those. This sort missed our check against the temperatures at which chlorosilanes begin to exchange Cl for F on fluoride powders, which tests only an order. Over 14 cases, the path's highest point over the free reagent in r²SCAN+rVV10 put 16 of 22 like pairs (73%) in the measured order, where the mark was 75% and chance gives 50%. No other reagent or sort of surface was tested. Si(CH₃)₄, which doesn't react, lay above SiCl₄ on 5 of the 5 fluorides that have both values, where the mark was 5 of 6. No single step's measured barrier was found. RPBE has no dispersion term, so can put a state that dispersion binds, as it does a large adsorbed molecule, far too high. The methods' agreement is therefore also counted without it. A search with twice the effort and another seed led DFT to a highest saddle or a product over 0.1 eV lower in 8 of 28 repeated cases (by up to 1.19 eV), and to another sort of outcome in 3. On bare oxides alone, it found a lower one in 4 of 7. "], "members": [{"member": "C", "note": "F* + CCl₄ → Cl* + CFCl₃. It's on the prepared surface, which can rebuild to a lower form. Its own record lists a doubt.", "r²SCAN+rVV10": -0.03, "HSE06-D3(BJ)": -0.06, "rev-vdW-DF2": 0.08, "RPBE": 0.07}, {"member": "Ge", "note": "F* + GeCl₄ → Cl* + GeFCl₃. It's on the prepared surface, which can rebuild to a lower form. Its own record lists a doubt.", "r²SCAN+rVV10": 0.31, "HSE06-D3(BJ)": 0.3, "rev-vdW-DF2": 0.36, "RPBE": 0.38, "ωB97M-V": 0.3}, {"member": "Si", "note": "F* + SiCl₄ → Cl* + SiFCl₃. It's on the prepared surface, which can rebuild to a lower form. Its own record lists a doubt.", "r²SCAN+rVV10": -0.31, "HSE06-D3(BJ)": -0.31, "rev-vdW-DF2": -0.24, "RPBE": -0.17, "ωB97M-V": -0.32}, {"member": "Sn", "note": "F* + SnCl₄ → Cl* + SnFCl₃. It's on the prepared surface, which can rebuild to a lower form. Its own record lists a doubt.", "r²SCAN+rVV10": 0.56, "HSE06-D3(BJ)": 0.56, "rev-vdW-DF2": 0.58, "RPBE": 0.59, "ωB97M-V": 0.56}, {"member": "Ti", "note": "F* + TiCl₄ → Cl* + TiFCl₃. It's on the prepared surface, which can rebuild to a lower form. Its own record lists a doubt.", "r²SCAN+rVV10": 0.02, "HSE06-D3(BJ)": -0.02, "rev-vdW-DF2": 0.04, "RPBE": 0.04, "ωB97M-V": -0.03}], "agreement": {"margin": 0.03, "all methods but RPBE": {"on_each_member's_sign": {"agree": 3, "disagree": 1, "too_close_to_tell": 1}, "on_each_pair's_order": {"agree": 9, "disagree": 1}}, "all methods": {"on_each_member's_sign": {"agree": 3, "disagree": 1, "too_close_to_tell": 1}, "on_each_pair's_order": {"agree": 9, "disagree": 1}}, "HSE06-D3(BJ) against r²SCAN+rVV10": {"on_each_member's_sign": {"agree": 3, "disagree": 0, "too_close_to_tell": 2}, "on_each_pair's_order": {"agree": 10, "disagree": 0}, "mean_difference": -0.016, "mean_absolute_difference_as_percent_of_the_mean_size": 6.5, "mean_absolute_difference_in_changes_between_members_as_percent_of_their_mean_size": 5.3}, "rev-vdW-DF2 against r²SCAN+rVV10": {"on_each_member's_sign": {"agree": 3, "disagree": 0, "too_close_to_tell": 2}, "on_each_pair's_order": {"agree": 9, "disagree": 1}, "mean_difference": 0.054, "mean_absolute_difference_as_percent_of_the_mean_size": 22.0, "mean_absolute_difference_in_changes_between_members_as_percent_of_their_mean_size": 11.1}, "ωB97M-V against r²SCAN+rVV10": {"on_each_member's_sign": {"agree": 3, "disagree": 0, "too_close_to_tell": 1}, "on_each_pair's_order": {"agree": 6, "disagree": 0}, "mean_difference": -0.0175, "mean_absolute_difference_as_percent_of_the_mean_size": 5.8, "mean_absolute_difference_in_changes_between_members_as_percent_of_their_mean_size": 5.2}, "RPBE against r²SCAN+rVV10": {"on_each_member's_sign": {"agree": 3, "disagree": 0, "too_close_to_tell": 2}, "on_each_pair's_order": {"agree": 9, "disagree": 0, "too_close_to_tell": 1}, "mean_difference": 0.072, "mean_absolute_difference_as_percent_of_the_mean_size": 29.3, "mean_absolute_difference_in_changes_between_members_as_percent_of_their_mean_size": 14.9}}}]}